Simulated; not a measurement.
{"formula": "CrN", "space_group": "Fm-3m", "property": "the electronic and static permittivities, Born charges and optical vibrations at Γ", "method": {"name": "the dielectric response, starting from the crystal as relaxed in r²SCAN0", "program": "our DFT code", "run_in": "r²SCAN+U, with PBEsol+U's ε∞", "as_run": ["A magnet's response isn't set up here in r²SCAN0, and r²SCAN gave no gap of 0.3 eV or more, so the crystal was relaxed again in r²SCAN+U, with a U of 1 eV on Cr. Its cell is then 1.1% larger, and its gap on the k-mesh is 0.65 eV."], "in_general": "Perturbation theory gives the electronic permittivity and, except in most magnets, the Born charges. Where it can't take the ground state's functional, another stands in. Harmonic vibrations give the ions' part. Against measurements, r²SCAN's electronic permittivity was typically 5% off (HSE06's 2%), at worst 31% high or 66% low, and the top frequency 3%. Across 120 crystals, r²SCAN's static permittivity was typically 4% off below 20, and 21% above. Our DFT code gives the electrons' response and force constants. A repeat uses VASP. Our own scripts take slopes where runs give only forces or Berry phases, impose symmetry and sum rules, find the modes, and apply Gonze and Lee's formulas."}, "caution": "Some of these results are doubtful; see the notes after them.", "values": {"electronic_permittivity": "20.47 (in PBEsol+U, on the structure from r²SCAN+U)", "static_permittivity": 48.5, "refractive_index": "4.525 (in PBEsol+U, on the structure from r²SCAN+U)", "birefringence": "0 (in PBEsol+U, on the structure from r²SCAN+U)", "lowest_optical_vibration_at_Γ_in_cm⁻¹": "400 (in r²SCAN+U)", "highest_vibration_at_Γ_without_the_longitudinal_shift_in_cm⁻¹": "400 (in r²SCAN+U)", "highest_vibration_at_Γ_with_the_longitudinal_shift_in_cm⁻¹": 615}, "structure": {"cell": {"a": 4.146}, "sites": [["Cr", "4a", 0, 0, 0], ["N", "4b", 0.5, 0.5, 0.5]], "relaxed_in": "r²SCAN0", "starting_structure": "a measured one from the Crystallography Open Database"}, "notes_on_the_results": {"notes": ["A magnet's response isn't set up here in r²SCAN0, and r²SCAN gave no gap of 0.3 eV or more, so the crystal was relaxed again in r²SCAN+U, with a U of 1 eV on Cr. Its cell is then 1.1% larger, and its gap on the k-mesh is 0.65 eV.", "Our DFT code calculated the vibrations at Γ and the Born charges in r²SCAN+U, from the forces and the Berry phases with atoms moved, for the relaxed crystal, in its magnetic order and averaged over that order's domains. Perturbation theory here doesn't take that functional with spin, so the electronic permittivity is PBEsol+U's, on the same structure. HSE06 gave no electronic permittivity. The response to a field didn't converge with the k-points of our usual mesh, and no finer one was run. So PBEsol stood in, with a U of 2.8 eV on Cr. In our tests PBEsol+U's value was 8 to 34% above HSE06's in seven magnets, so it doesn't compare well with another crystal's in HSE06.", "Electronic permittivity ε∞, with the ions held: 20.47. Well below the gap and above the vibrations, the mean gives a refractive index of 4.525.", "Born charges in e, as means over directions: Cr +4.25, N −4.25.", "Static permittivity, with the ions free and the cell held: 48.5. The ions' part comes from the vibration at 400 cm⁻¹, whose kinetic energy is 79% N and 21% Cr.", "Optical vibrations at Γ, without the longitudinal shift, in cm⁻¹: 400* (×3). Those marked * are infrared-active. With the field that a long polar wave brings, the highest frequency in any direction is 615 cm⁻¹.", "For comparison, the crystal was relaxed again and calculated wholly in PBEsol, with a U of 2.8 eV on Cr. Its volume there is 1.4% smaller. That gives a mean electronic permittivity of 20.28 and a static one of 51.9, with the lowest vibration at 396 cm⁻¹."], "on_the_method": {"caveats": ["Our DFT code calculated the vibrations at Γ and the Born charges in r²SCAN+U, from the forces and the Berry phases with atoms moved, for the relaxed crystal, in its magnetic order and averaged over that order's domains. Perturbation theory here doesn't take that functional with spin, so the electronic permittivity is PBEsol+U's, on the same structure. HSE06 gave no electronic permittivity. The response to a field didn't converge with the k-points of our usual mesh, and no finer one was run. So PBEsol stood in, with a U of 2.8 eV on Cr. In our tests PBEsol+U's value was 8 to 34% above HSE06's in seven magnets, so it doesn't compare well with another crystal's in HSE06."]}}, "run_times": {"this_calculation": ["Our DFT code, r²SCAN single point, 3 runs (8 atoms, spin-polarised): from 13 s (120 k-points) to 46 s (640 k-points) on 4 vCPUs (Intel Xeon), summing to 96 s.", "Our DFT code, r²SCAN relaxation (8 atoms, 240 k-points, spin-polarised, 6 steps): 27 s on 16 vCPUs (Intel Xeon).", "Our DFT code, r²SCAN+U single point, 3 runs (8 atoms, spin-polarised): from 12 s (120 k-points) to 37 s (540 k-points) on 4 vCPUs, summing to 71 s.", "Our DFT code, r²SCAN+U relaxation (8 atoms, 240 k-points, spin-polarised, 6 steps): 15 s on 16 vCPUs (AMD EPYC).", "Our DFT code, r²SCAN+U single point with band energies (8 atoms, 540 k-points, bands at 295 k-points, spin-polarised): 23 s on 16 vCPUs (Intel Xeon).", "Our DFT code, r²SCAN+U single point with band energies, 3 runs (8 atoms, 540 k-points, spin-polarised): from 17 s (bands at 10 k-points) to 48 s (bands at 63 k-points) on 4 vCPUs, summing to 83 s.", "Our DFT code, r²SCAN+U finite-difference Γ-point phonons with their ground state (8 atoms, 320 k-points, spin-polarised): 2.2 min on 16 vCPUs (Intel Xeon).", "Our DFT code, r²SCAN+U single point with Berry-phase polarisation, 5 runs (8 atoms, 819 k-points, spin-polarised): 50 s to 2.8 min each on 4 vCPUs, summing to 7.2 min.", "Our DFT code, r²SCAN+U single point with Berry-phase polarisation, 2 runs (8 atoms, 819 k-points, spin-polarised): 65 to 83 s each on 16 vCPUs.", "Our DFT code, HSE06 single point (8 atoms, 108 k-points, spin-polarised): 57 s on 16 vCPUs (AMD EPYC).", "Our DFT code, HSE06 DFPT permittivity and Born charges with their ground state (8 atoms, 108 k-points, spin-polarised): 9.7 min on 16 vCPUs (Intel Xeon).", "Our DFT code, PBEsol+U single point, 21 runs (8 atoms, spin-polarised): from 2 s (80 k-points, light settings) to 48 s (640 k-points) on 4 vCPUs, summing to 3.7 min.", "Our DFT code, PBEsol+U search for the lowest filling of the orbitals, 3 runs (8 atoms, 32 k-points, spin-polarised, light settings): 1 to 2 s each on 4 vCPUs, summing to 5 s.", "Our DFT code, PBEsol+U single point with band energies, 2 runs (8 atoms, 540 k-points, spin-polarised): 7 s (bands at 295 k-points) and 12 s (bands at 301 k-points) on 16 vCPUs.", "Our DFT code, PBEsol+U single point with band energies, 5 runs (8 atoms, 540 k-points, spin-polarised): from 22 s to 25 s (both of those: bands at 10 k-points) on 4 vCPUs (Intel Xeon), summing to 2.0 min.", "Our DFT code, PBEsol+U DFPT permittivity and Born charges with their ground state (8 atoms, 540 k-points, 7,280-point k-mesh for the field's response in a reduced basis, spin-polarised): 9.6 min on 32 vCPUs (Intel Xeon).", "Our DFT code, PBEsol+U relaxation (8 atoms, 240 k-points, spin-polarised, 8 steps): 83 s on 4 vCPUs (Intel Xeon).", "Our DFT code, PBEsol+U DFPT Γ-point phonons, permittivity and Born charges with their ground state (8 atoms, 540 k-points, 6,048-point k-mesh for the field's response in a reduced basis, spin-polarised): 8.5 min on 32 vCPUs (AMD EPYC).", "Together these used 15 vCPU-hours."]}}